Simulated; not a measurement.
{"formula": "Mg2Cr2O7", "space_group": "P-1", "property": "refractive index and optical absorption", "method": {"name": "r²SCAN+U by independent particles, moved to HSE06's gap, without excitons, local fields, phonons or spin–orbit coupling", "program": "dft", "known_error": "We have no test on magnets, and in our tests on 54 other crystals with direct gaps over 1.2 eV, it missed the refractive index measured below the gap by 3% on average."}, "notes": ["HSE06 can hold up moments and open a false gap in a compound that is really a metal, as many with one d electron or a mixed valence are.", "The onsets share the error of HSE06's gap. In our tests on 44 magnetic insulators of 3d metals, HSE06 missed the measured gap, mostly an edge of absorption, by 0.7 eV on average, and was usually too wide.", "Coordinates of k are in the reciprocal axes of the conventional cell.", "The remaining notes are on the crystal's structure and ground state.", "r²SCAN+U can choose the wrong magnetic order, or give one to a crystal that really has none."], "caution": "Some of these results are doubtful; see the notes after them.", "structure": {"cell": {"a": 4.9, "b": 5.409, "c": 10.525, "alpha": 103.39, "beta": 101.01, "gamma": 97.87}, "sites": [["Mg", "2i", 0.0089, 0.2836, 0.0814], ["Mg", "2i", 0.0768, 0.2927, 0.588], ["Cr", "2i", 0.3403, 0.3202, 0.8789], ["Cr", "2i", 0.4654, 0.1408, 0.3544], ["O", "2i", 0.1149, 0.4623, 0.7774], ["O", "2i", 0.1725, 0.0724, 0.9269], ["O", "2i", 0.2089, 0.064, 0.4316], ["O", "2i", 0.2678, 0.6325, 0.5418], ["O", "2i", 0.2874, 0.5657, 0.0378], ["O", "2i", 0.3408, 0.2512, 0.2331], ["O", "2i", 0.4098, 0.1219, 0.7049]], "relaxed_in": "r²SCAN+U (U = 1 eV on Cr)", "starting_structure": "a guess, made by putting other elements into another crystal's structure, and relaxing or resizing it with learned potentials"}, "values": {"refractive_index_at_long_wavelengths": 2.16, "electronic_permittivity": 4.66, "refractive_index_at_589_nm": 2.31, "refractive_index_at_589_nm_by_polarisation": {"at 44° from a": 2.12, "at 44° from c": 2.27, "at 41° from b": 2.52}, "birefringence_at_long_wavelengths": 0.109, "birefringence_at_589_nm": 0.399, "abbe_number": null, "onset_of_direct_absorption_at_1_per_μm_eV": 1.85, "onset_above_band_gap_eV": 0.2, "onset_of_direct_absorption_at_10_per_μm_eV": 2.32, "direct_absorption_at_589_nm_per_μm": 7.4, "efficiency_of_an_ideal_solar_cell_0.5_μm_thick_by_direct_absorption_percent": 21.0}, "ground_state": {"method": "r²SCAN+U", "program": "dft", "energy_above_hull_meV_per_atom": 47, "magnetic_order": "ferromagnetic", "kind_of_order_is_decided_in_this_method": false}, "notes_on_the_results": {"notes": ["Every transition is moved up by 1.26 eV, which makes the least direct gap 1.81 eV, as in HSE06. The band gap in HSE06 is 1.65 eV, and without phonons nothing is absorbed between the two.", "The transition across r²SCAN+U's least direct gap, at a point near k = (0.09, 0.15, 0.27), is forbidden or nearly so: its Kane energy 2|p|²/m is under 0.01 eV. No transition at that point up to 3.0 eV higher has a mean Kane energy of 1 eV.", "The polarisations' onsets lie close together: their spread, from where one reaches 1 per μm to where all do, is 0.06 eV.", "Up to 9 eV, the mean ε₂, smoothed, has peaks of 1.6 at 2.2 eV, 4.1 at 5.1 eV, 4.8 at 7.0 eV and 4.7 at 7.7 eV.", "Light of 589 nm lies above the direct gap, so the index there is the real part of a complex one, which we haven't tested and which can change fast with the wavelength. The mean index doesn't rise from 656 nm to 486, where it is 2.54 and 2.20, so it has no Abbe number.", "Sunlight (AM1.5G) offers 23.9 mA/cm² above the band gap of 1.65 eV, of which a film 500 nm thick on a mirror, with no reflection at its front, absorbs 16.9 by direct transitions. With only the radiative loss of a perfect absorber with that gap, a film's efficiency would be 21.0%. That is as uncertain as the absorption near the edge.", "The shift exceeds the gap that it corrects, so the strength of the absorption near the edge is uncertain. Where that absorption is strong, the index is uncertain too, even at long wavelengths. In a magnet one shift for all transitions is crude, and those within an ion's own shell, which colour many such crystals, are missing.", "The remaining notes are on the crystal's structure and ground state.", "The magnetic order is undecided, since the lowest states are too close to rank with confidence.", "The gap depends on the order: in r²SCAN+U and on the same k-points, another state, with opposed spins and no net moment, has a gap that is 0.06 eV wider.", "In our tests on oxides of tetravalent or pentavalent Cr, so narrow a gap in r²SCAN with a U was typically a quarter of HSE06's. So it may be several times too narrow, though the only one that we could set against measurement was too wide."]}, "run_times": {"this_property": ["HSE06 single point with band energies (22 atoms, 30 k-points, bands at 7 k-points, spin-polarised): 82 s on 16 vCPUs (AMD EPYC).", "r²SCAN+U single point with independent-particle optics, 2 runs (22 atoms, 168 k-points, spin-polarised): 62 s (1 k-point for the optics, 48 empty bands) and 14 min (80 empty bands) on 16 vCPUs (AMD EPYC).", "Together these used 4.3 vCPU-hours."]}}